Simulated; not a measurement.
{"formula": "Ba2RhP", "space_group": "Amm2", "property": "orbital make-up of the electronic states", "method": {"name": "r²SCAN+rVV10, with Löwdin's projections of the states", "program": "our DFT code", "known_error": "In our tests on 61 crystals, our DFT code and VASP agreed within 0.05 eV on a centre and 1 point on a share nine times in ten, but another choice of orbitals often changes a share by 10 to 60% of itself, and typically moves a centre by 0.1 eV, or by 0.3 for an early metal's d and 0.7 for a metal's p."}, "notes": ["Our DFT code projects the states on free atoms' orbitals, made orthogonal by Löwdin's method, and our own script averages over energy, so counts and shares are approximate.", "A shell's centre is the mean energy of the middle 80% of its filled states, over all its element's atoms, and its marks are the means around their 10% and 90% points. Its count includes its share of the bonds, so a formally empty shell has one too.", "Energies are from the Fermi level, and states are counted down to −12 eV, or −17 for Ba 5p and P 3p. A shell may have gaps between its marks, so its centre is a mean and needn't be a level. Weight in a distant band can pull a mark far out, and the centre too.", "Densities of states are of both spins, and are converged to about 5%, except beside narrow peaks and in dips. Those at the Fermi level are averaged over about 0.1 eV, so beside a steep edge they take in its tail.", "The rest of the states lies in shells that aren't named, such as most elements' outer s, or in no orbital, as between the atoms. Most metals' empty p shells aren't projected on, so their neighbours' counts and shares take in part of that weight.", "The empty d shell of Ba is projected on for the shares, and not for the counts.", "The d shell of Ba is wide enough to take in part of the neighbours' states, so its weight at the Fermi level can be too high.", "These states are calculated without spin–orbit coupling, which would split Ba 5p."], "values": {"filled_shells": {"Ba 5p": {"electrons_per_atom": 6.0, "centre_eV": -14.08, "lower_mark_eV": -14.6, "upper_mark_eV": -13.4}, "Rh 4d": {"electrons_per_atom": 8.8, "centre_eV": -2.1, "lower_mark_eV": -3.8, "upper_mark_eV": -0.9}, "P 3p": {"electrons_per_atom": 4.5, "centre_eV": -2.9, "lower_mark_eV": -4.6, "upper_mark_eV": -0.8}}, "states_at_the_fermi_level_per_eV_per_atom": 0.2, "mean_states_per_eV_per_atom_in_ranges_from_the_fermi_level": {"−1.5 to 0 eV": 0.68, "−0.3 to 0 eV": 0.33, "0 to 0.3 eV": 0.34, "0 to 1.5 eV": 0.7}, "shares_at_the_fermi_level_percent": {"Ba 5d": 42, "Rh 4d": 29, "P 3p": 19, "the rest": 11}, "states_at_the_fermi_level_per_eV_per_atom_of_its_element": {"Ba 5d": 0.17, "Rh 4d": 0.24, "P 3p": 0.15}}, "structure": {"cell": {"a": 4.528, "b": 4.793, "c": 10.424}, "sites": [["Ba", "2a", 0, 0, 0], ["Ba", "2b", 0.5, 0, 0.2962], ["Rh", "2a", 0, 0, 0.6822], ["P", "2b", 0.5, 0, 0.6063]], "relaxed_in": "r²SCAN+rVV10", "starting_structure": "a calculated one from the Alexandria database"}, "ground_state": {"method": "r²SCAN+rVV10", "program": "our DFT code", "energy_above_hull_meV_per_atom": 36, "magnetic_order": "none"}, "notes_on_the_results": {"notes": ["Within 1.5 eV of the Fermi level the density of states, per eV and atom and averaged over about 0.1 eV, is highest (1.34) at −1.15 eV. It stays above half of that from −2.48 to −0.98 eV, which reaches beyond those 1.5 eV. Within 1.5 eV of the Fermi level it is lowest (0.16) at −0.05 eV."]}, "run_times": {"this_property": ["Our DFT code, r²SCAN+rVV10 single point with density of states, 2 runs (4 atoms, 8×8×8 k-mesh, 15×15×15 k-mesh for the density of states): 13 to 32 s each on 16 vCPUs.", "Of these, the runs added for the analysis of the shells (methods run: r²SCAN+rVV10) used 3.5 vCPU-minutes.", "Of these, the runs added for the analysis of the Fermi level (methods run: r²SCAN+rVV10) used 8.5 vCPU-minutes.", "A calculation may also rest on runs that weren't added for it."]}}